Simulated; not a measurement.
{"formula": "Ba2Ag2CuZnF14", "space_group": "C2/c", "property": "magnetic ground state among collinear orders", "method": {"name": "r²SCAN", "program": "dft", "known_error": "On insulators without a U in our tests, it told rightly whether a magnet has a net moment or is an antiferromagnet in 124 of 135, missed measured ordered moments by 0.4 μB on average, and gave an order to 9 of 22 that really have none. Its competing phases and elements may have used any of our builds. Put on one zero, their energies agreed within 0.13 meV per atom in nine of ten, but about one magnetic run in fifty ended in another state."}, "notes": ["The moments are spins alone, and a site's is that within a sphere whose radius is about 0.4 of its atom's shortest bond.", "A label such as F1 counts that element's sites, in the structure's order."], "caution": "Some of these results are doubtful; see the notes after them.", "structure": {"cell": {"a": 13.837, "b": 5.232, "c": 15.014, "beta": 89.96}, "sites": [["Ag", "8f", 0.1125, 0.4803, 0.373], ["Ba", "8f", 0.1894, 0.4314, 0.1208], ["Cu", "4a", 0, 0, 0], ["Zn", "4e", 0, 0.945, 0.25], ["F", "8f", 0.019, 0.3685, 0.6692], ["F", "8f", 0.0411, 0.0931, 0.1156], ["F", "8f", 0.0725, 0.3066, 0.497], ["F", "8f", 0.1121, 0.1678, 0.2769], ["F", "8f", 0.1181, 0.1804, 0.9569], ["F", "8f", 0.1797, 0.3115, 0.7727], ["F", "8f", 0.2494, 0.0829, 0.5804]], "relaxed_in": "r²SCAN", "starting_structure": "a calculated one from the Materials Project"}, "values": {"magnetic_order": "antiferromagnetic", "kind_of_order_is_decided_in_this_method": true, "net_moment_μB_per_formula_unit": 0.0, "site_moments_μB": {"Ag": [0.81, -0.81], "Cu": [1.08, -1.08], "F1": [0.12, -0.12], "F2": [0.1, -0.1], "F4": [0.09, -0.09], "F5": [0.18, -0.18], "F6": [0.17, -0.17], "F7": [0.18, -0.18]}, "list_of_orders": [{"order": "the ground state's order (spins opposed in all of the Ag–Cu pairs at 3.49 Å, none of the Ag–Ag pairs at 4.83 Å and half of the Ag–Cu pairs at 5.71 Å)", "energy_meV_per_magnetic_atom": -1.4}, {"order": "spins opposed in all of the Ag–Cu pairs at 3.49 Å, all of the Ag–Ag pairs at 4.83 Å and half of the Ag–Cu pairs at 5.71 Å", "energy_meV_per_magnetic_atom": -0.7}, {"order": "parallel spins", "energy_meV_per_magnetic_atom": 0}, {"order": "Ag opposed to Cu (spins opposed in all of the Ag–Cu pairs at 3.49 Å, none of the Ag–Ag pairs at 4.83 Å and all of the Ag–Cu pairs at 5.71 Å)", "energy_meV_per_magnetic_atom": 41}]}, "ground_state": {"method": "r²SCAN", "program": "dft", "energy_above_hull_meV_per_atom": 57}, "notes_on_the_results": {"notes": ["By their coarse meshes of k-points, the list's energies can be several meV off.", "The crystal's relaxation moved far from the starting structure.", "Spins are opposed in all of the Ag–Cu pairs at 3.52 Å and in none at 3.67 Å.", "This is the lowest state found from 28 collinear starts. The list's distances and energies, per Ag or Cu atom, are from rougher runs with fewer k-points, on the structure relaxed from parallel spins. With the two compared states relaxed and with the full k-points, this state lies 3.0 meV per Ag or Cu atom below parallel spins. The list leaves out further states, from +0.3 up.", "Without a U, the gap in r²SCAN of a compound with moments on an open d shell can be several times too narrow."]}}